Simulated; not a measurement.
{"material": "amorphous Si₇₅Ca₂₅ oxynitride with 51% N", "nominal_atomic_percent": {"Ca": 10.44, "N": 29.7, "O": 28.54, "Si": 31.32}, "how_its_cells_were_made": "The learned potential PET-MAD-S 1.6 cooled 6 melts of about 101 atoms (starting temperature 3800 to 4200 K) at 83 to 92 K/ps, with its pressure corrected to DFT's, to 45% of their starting temperature, and then to 300 K in a few ps. VASP, in r²SCAN+rVV10 without spin, then relaxed each glass's atoms and volume at 0 K. Springs kept the hot anions from pairing. So fast a quench leaves more disorder than a real glass has, and the composition may really crystallise or unmix.", "cells": 6, "density": {"method": "The volume that VASP's r²SCAN+rVV10 gave after the learned potential's quench.", "known_error": "It was 4% from the measured density (root mean square) in 45 oxide glasses and dense films.", "g_per_cm3": 2.8}, "thermal_conductivity": {"method": "Calculated by the harmonic theory of Allen and Feldman, in r²SCAN+rVV10 without spin, by our plane-wave PAW DFT code. That relaxed each cell's atoms again at its volume, to 0.003 eV/Å, and found its force constants by perturbation theory, at 500 eV and Γ. They were interpolated to 4×4×4 wavevectors, with the long-ranged forces of the Born charges. A mode's diffusivity sums its couplings to the others by the heat flux, and we gave that sum's delta function a Gaussian's standard deviation of 1.5 meV, which is four spacings of the lower half of the modes. The modes have Bose–Einstein statistics, and the structure is frozen at every temperature. Anharmonicity, the long free paths of sound waves, any electrons' heat and a film's interfaces are left out.", "known_error": "It usually reads low, and it failed its check on films. For about 55 bulk oxide glasses at room temperature, it gave a median 0.8 of the measured value, and 0.65 to 1.1 for eight in ten. About a quarter of those were measured as diffusivities, which we multiplied by our own heat capacities. For 19 oxide and nitride films the median was 0.8 too, but that range was 0.5 to 1.6, and it predicted the changes between one laboratory's films no better than assuming none. In–Zn and In–Ga–Zn oxides read 0.45 to 0.75, and no oxide of Hf or Zr could be checked. Other temperatures are nearly unchecked, and the cold values can be much lower still, as Si₃N₄'s was at 100 K.", "numerical_tests": "In tests on three to fourteen oxide cells each, other k-points, a higher cutoff or HSE06 moved the value at 300 K by under 2%. Twice the atoms moved Al₂O₃'s by 2%, and SiO₂'s by −1 ± 8%. VASP's force constants, with our own sum, agreed within 3% in two cells.", "at_300_k_w_per_m_k": 0.967, "its_standard_error_over_the_cells": 0.02, "by_cell_at_300_k_w_per_m_k": {"1": 1.02, "2": 0.992, "3": 0.896, "4": 1.03, "5": 0.947, "6": 0.911}, "thermal_diffusivity_at_300_k_mm2_per_s": 0.489, "by_temperature_w_per_m_k": {"100 K": 0.43, "150 K": 0.633, "200 K": 0.78, "250 K": 0.887, "300 K": 0.967, "400 K": 1.08, "500 K": 1.14, "600 K": 1.18}}, "minimum_thermal_conductivity": {"method": "Cahill and Pohl's formula, for comparison, with the speeds of sound from Voigt's averages of VASP's r²SCAN+rVV10 elastic constants. For those a learned potential proposed how the ions follow a strain.", "known_error": "For about 75 oxides and nitrides, the value at 300 K was a median 1.0 times the measured one, and 0.7 to 1.6 for eight in ten. Such cells' Young's moduli average about a fifth under the measured ones, so the speeds are probably a tenth low.", "longitudinal_and_transverse_speeds_km_per_s": [7.29, 4.13], "at_300_k_w_per_m_k": 1.3, "at_high_temperature_w_per_m_k": 1.6}, "thermodynamics": {"method": "Our harmonic sums over the same r²SCAN+rVV10 modes of our DFT code, at constant volume.", "known_error": "They weren't checked against measurements. They leave out anharmonicity, expansion, the glass transition and the configurational entropy.", "heat_capacity_j_per_g_k": {"100 K": 0.234, "150 K": 0.383, "200 K": 0.51, "250 K": 0.617, "300 K": 0.705, "400 K": 0.836, "500 K": 0.922, "600 K": 0.979}, "vibrational_entropy_at_300_k_j_per_k_and_mole_of_atoms": 13.7, "zero_point_energy_mev_per_atom": 98.4}, "vibrations": {"method": "Our sums over the same harmonic r²SCAN+rVV10 modes and Allen–Feldman diffusivities of our DFT code, with the cells pooled. A participation ratio is 1 where all atoms share a mode's energy equally.", "known_error": "They weren't checked against measurements. In four cells of various glasses, VASP's wavenumbers agreed within about 5 cm⁻¹ (root mean square). So small a cell describes the lowest band poorly, and overstates a localised mode's participation ratio.", "columns": ["per cent of the modes", "their mean diffusivity in mm²/s", "per cent of the conductivity at 300 K", "their mean participation ratio at Γ", "per cent of the infrared intensity at Γ, by the Born charges of every cell"], "by_wavenumber_per_cm": {"0 to 100": [3.9, 0.963, 12.4, 0.2, 0.5], "100 to 200": [12.4, 0.651, 25.7, 0.31, 2.4], "200 to 300": [13.4, 0.561, 22.2, 0.43, 3.1], "300 to 400": [12.9, 0.492, 16.8, 0.48, 4.8], "400 to 500": [11.8, 0.393, 10.7, 0.44, 7.8], "500 to 600": [7.3, 0.294, 4.2, 0.39, 4.7], "600 to 700": [6.8, 0.246, 2.6, 0.3, 5.4], "700 to 800": [7.5, 0.196, 1.9, 0.25, 11.0], "800 to 900": [7.2, 0.189, 1.3, 0.22, 22.3], "900 to 1000": [6.9, 0.219, 1.1, 0.18, 17.7], "1000 to 1100": [5.4, 0.235, 0.7, 0.14, 11.8], "1100 to 1200": [3.2, 0.174, 0.2, 0.07, 5.7], "1200 to 1300": [1.2, 0.126, 0.0, 0.04, 2.6], "1300 to 1400": [0.1, 0.04, 0.0, 0.02, 0.2]}}, "dielectric_response": {"method": "Perturbation theory in r²SCAN+rVV10 by our DFT code, on a shifted 2×2×2 mesh, with the ions' part from the harmonic modes at Γ. One soft mode can dominate that part in a cell, so these are medians over every cell.", "known_error": "These weren't themselves checked against measurements. In 356 oxide cells both constants were a median 2% above those of a method in VASP, whose static constant erred by about 25% against measured oxides. That one was 1.6 to 1.8 times too high for five of nine films with much La or Zr, and only 0.4 to 0.6 of the four highest measured constants, those of Nb₂O₅, SrTa₂O₆, LaLuO₃ and a bismuth borate.", "electronic_dielectric_constant": 3.25, "static_dielectric_constant": 8.83, "mean_born_charges_e": {"Ca": 2.42, "N": -2.26, "O": -1.94, "Si": 3.09}}, "run_times": ["r²SCAN+rVV10 relaxation, perturbation theory with a field and Allen–Feldman sums in our DFT code, 6 runs (100 to 103 atoms): 371 to 442 s each on 16 vCPUs (AMD EPYC)."]}